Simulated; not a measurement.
{"formula": "La2FeRhSi2", "space_group": "P-4m2", "property": "Bader charges", "method": {"name": "r²SCAN, with Bader's analysis of the density", "program": "our DFT code", "known_error": "In our tests on over 100 crystals, our DFT code's and VASP's mean charges of an element differed by 0.01 e in the median, and by about 0.3 e at most, in perchlorates, where our DFT code's match a calculation with all the electrons."}, "notes": ["A Bader charge is not an oxidation state: in a salt it's usually smaller, and in an alloy it also counts how the atoms share the space.", "Our own script averages the atoms' charges, and gives any maximum of the density on a bond between two like atoms of a non-metal or metalloid to those atoms.", "Electrons between the atoms, as in an electride, count as an atom's unless the density has a maximum there.", "The remaining notes are on the crystal's structure and ground state.", "r²SCAN puts the magnetic metals Cr, Fe and Co too low in energy beside many of their compounds, so one that has been made can seem unstable, most of all where that element is among its competing phases.", "r²SCAN can give a metal moments that are too large, or that the real one lacks, and can choose the wrong order."], "values": {"mean_charges_e": {"La": 1.25, "Fe": -0.06, "Rh": -1.16, "Si": -0.64}, "mean_basin_volumes_Å3": {"La": 25.3, "Fe": 13.5, "Rh": 19.1, "Si": 21.5}}, "structure": {"cell": {"a": 4.243, "c": 7.01}, "sites": [["La", "2g", 0, 0.5, 0.3178], ["Fe", "1a", 0, 0, 0], ["Rh", "1b", 0.5, 0.5, 0], ["Si", "2g", 0, 0.5, 0.8296]], "relaxed_in": "r²SCAN", "starting_structure": "a calculated one, made by putting other elements into a structure from the Materials Project or the Crystallography Open Database and relaxing it with the learned potential PET-OMat"}, "ground_state": {"method": "r²SCAN", "program": "our DFT code", "energy_above_hull_meV_per_atom": 74, "magnetic_order": "antiferromagnetic"}, "run_times": {"this_property": ["Our DFT code, r²SCAN single point with Bader charges (12 atoms, 320 k-points, spin-polarised): 68 s on 16 vCPUs (AMD EPYC)."]}}